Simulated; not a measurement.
{"formula": "GeS", "space_group": "Fddd", "property": "orbital make-up of the electronic states", "method": {"name": "r²SCAN, with Löwdin's projections of the states", "program": "our DFT code", "known_error": "In our tests on 61 crystals, our DFT code and VASP agreed within 0.05 eV on a centre and 1 point on a share nine times in ten, but another choice of orbitals often changes a share by 10 to 60% of itself, and typically moves a centre by 0.1 eV, or by 0.3 for an early metal's d and 0.7 for a metal's p."}, "notes": ["Our DFT code projects the states on free atoms' orbitals, made orthogonal by Löwdin's method, and our own script averages over energy, so counts and shares are approximate.", "A shell's centre is the mean energy of the middle 80% of its filled states, over all its element's atoms, and its marks are the means around their 10% and 90% points. Its count includes its share of the bonds, so a formally empty shell has one too.", "Energies are from the valence-band top, and states are counted down to −17 eV. A shell may have gaps between its marks, so its centre is a mean and needn't be a level. Weight in a distant band can pull a mark far out, and the centre too.", "The shares of the highest filled and the lowest empty state are means over any states that are degenerate with them. Those within 0.3 eV can differ, since a flatter band nearby can outweigh that state.", "The rest of the states lies in shells that aren't named, such as most elements' outer s, or in no orbital, as between the atoms."], "values": {"filled_shells": {"Ge 4s": {"electrons_per_atom": 1.9, "centre_eV": -6.94, "lower_mark_eV": -11.4, "upper_mark_eV": -1.3}, "Ge 4p": {"electrons_per_atom": 1.8, "centre_eV": null, "lower_mark_eV": null, "upper_mark_eV": -1.5}, "S 3p": {"electrons_per_atom": 4.5, "centre_eV": -3.62, "lower_mark_eV": -7.6, "upper_mark_eV": -1.2}}, "shares_within_0.3_eV_of_the_valence_band_top_percent": {"S 3p": 62, "Ge 4s": 26, "Ge 4p": 9, "the rest": 2}, "shares_within_0.3_eV_of_the_conduction_band_bottom_percent": {"Ge 4p": 76, "S 3p": 5, "Ge 4s": 4, "the rest": 15}, "shares_of_the_highest_filled_state_percent": {"S 3p": 63, "Ge 4s": 32, "Ge 4p": 2, "the rest": 2}, "shares_of_the_lowest_empty_state_percent": {"Ge 4p": 80, "Ge 4s": 3, "S 3p": 3, "the rest": 14}}, "structure": {"origin_choice": 2, "cell": {"a": 7.25, "b": 8.664, "c": 10.967}, "sites": [["Ge", "16e", 0.3596, 0.125, 0.125], ["S", "16f", 0.125, 0.3263, 0.125]], "relaxed_in": "r²SCAN", "starting_structure": "a calculated one from the Alexandria database"}, "ground_state": {"method": "r²SCAN", "program": "our DFT code", "energy_above_hull_meV_per_atom": 139, "magnetic_order": "none"}, "notes_on_the_results": {"notes": ["Part of Ge 4p lies far down, among the s bands, which pull its lower mark down to −13.7 eV, and can pull its centre too, which comes out at −4.82 eV, so neither is given as a value.", "The remaining notes are on the crystal's structure and ground state.", "Another structure of this formula, a measured one (COD 2107064) in space group Pnma, whose strongest bonds, judged by their lengths, form layers, lies 95 meV per atom below the crystal.", "At its size, the gap in r²SCAN is typically 20 to 40% too narrow, by our tests, and can be under half the real one."]}, "run_times": {"this_property": ["Our DFT code, r²SCAN single point with density of states (8 atoms, 6×6×6 k-mesh, 11×11×11 k-mesh for the density of states): 11 s on 16 vCPUs (AMD EPYC)."]}}